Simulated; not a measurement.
{"material": "P4/nmm LaOCl(001) on I4/mmm WSi₂(101)", "what": "A dielectric film's permittivity, and the inverse capacitance of its ideal interface, calculated in r²SCAN+rVV10", "check_against_measurements": "The interface capacitance from this method failed its check against measurements, so it is only an ideal, abrupt interface's and shouldn't be taken for a real device's. On six measured capacitors it did worse than guessing, being about 60 m²/F too low for two of amorphous Al₂O₃, for which sapphire stood in, and from 7 too low to 9 too high for the others. The permittivities were far better than guessing, but also missed the bars that were set beforehand: the static one through a few crystals with soft modes, and the electronic one narrowly.", "cell": {"method": "Both lattices are from r²SCAN+rVV10 in VASP, and the electrode is strained to fit the film. This is the pair's smallest fit, whose faces needn't be those that would grow. The learned potential PET-MAD, with D3's dispersion, relaxed 32 placings and chose the endings and how the two lie. r²SCAN+rVV10 in our DFT code then relaxed the stack to 0.01 eV/Å, within any symmetry that it nearly had, and with the electrode's last 3 Å held where that potential left it. The DFT runs have no spin. It wasn't searched for unstable modes, and nothing tests whether the two would react.", "film": {"bulk_lattice_lengths_A": [4.099, 4.099, 6.889], "atoms": 120, "thickness_between_outer_atoms_A": 32.8, "plane_at_the_interface_before_relaxing": "4 Cl"}, "electrode": {"bulk_lattice_lengths_A": [3.204, 3.204, 7.795], "atoms": 60, "thickness_between_outer_atoms_A": 10.6, "plane_at_the_interface_before_relaxing": "5 Si", "strain_in_the_plane": "+2.4% and −2.7%"}, "shortest_distance_across": "3.14 Å, from the electrode's Si to the film's Cl"}, "definitions": "The permittivity is along the film's normal. For a film of thickness t, 1/C per area is t/(ε ε₀) plus this one interface's inverse capacitance, and a capacitor's other interface adds its own. t counts from where the film would begin if all its atoms had the density of its middle, and each Å by which that plane is moved into the film adds 11.29/ε m²/F. A negative value only means that the film acts thinner than t. The added oxide thickness is the same quantity in Å of SiO₂. The electrode's imperfect screening is included. A small part of that, the Fermi level's rise within its bands, was worked out from its levels outside the program. Here t counts from 2.20 Å above the electrode's highest atom. Our DFT code's own output counts t from the input's dielectric_boundary, midway between the two sides, and lacks that small part, so it prints another value.", "with_relaxed_ions": {"method": "r²SCAN+rVV10, on 4×3 k-points with 0.15 eV of Gaussian smearing. A charged sheet over the film draws in 3×10¹² electrons per cm², and the values come from a straight line through the potential's change in the film. The ions relax in its field, at 0 K, with the film free along its normal and in shear but clamped in its plane. Constant forces cancel those that the first relaxation left.", "program": "Our DFT code (PAW, 500 eV)", "known_error": "The permittivity was a median of 4% from measurements at room temperature, on 39 crystals, but four of the five measured above 30 came out 18 to 110% too high. The inverse capacitance failed its check, and in trials on about 40 stacks a thicker film, a tighter relaxation or an electrode's finer k-mesh moved it by up to 0.8 m²/F, but for one that then fell into another structure.", "errors_from_the_lines_bend_and_any_leak_alone": {"permittivity": 0.03, "inverse_capacitance_m2_per_F": 0.05}, "static_permittivity": 10.5, "inverse_interface_capacitance_m2_per_F": 4.4, "added_oxide_thickness_A": 1.5}, "with_frozen_ions": {"method": "r²SCAN+rVV10, on 4×3 k-points with 0.15 eV of Gaussian smearing. A charged sheet over the film draws in 3×10¹² electrons per cm², and the values come from a straight line through the potential's change in the film. The ions are frozen.", "program": "Our DFT code (PAW, 500 eV)", "known_error": "The permittivity was 5% too high on average, against 36 measured crystals. This inverse capacitance wasn't compared with measurements. A k-mesh twice as fine moved it by up to 0.3 m²/F on ten electrodes. VASP repeated it within 0.5 on five of the six stacks that had a value in both codes.", "errors_from_the_lines_bend_and_any_leak_alone": {"permittivity": 0.002, "inverse_capacitance_m2_per_F": 0.03}, "electronic_permittivity": 3.95, "inverse_interface_capacitance_m2_per_F": 6.6, "added_oxide_thickness_A": 2.3}, "bulk_crystal": {"method": "The dielectric response of the film's bulk crystal in r²SCAN+rVV10, along the film's normal, at 0 K and in a fixed cell", "program": "our DFT code", "known_error": "Against measurements, the electronic value was 5% too high on average (41 crystals). The static one was a median of 5% off (43), but up to 60% too high where a mode is soft, and over three times too high in rutile.", "pressure_at_this_lattice_GPa": 0.2, "static_permittivity": 10.5, "electronic_permittivity": 3.95}, "structure": {"about": "As relaxed above. The first 120 atoms are the film's.", "cell_in_the_plane_A": [[-8.198, 0.0], [-4.099, -8.198]], "symbols": "Cl La O O La Cl Cl La O O La Cl Cl La O O La Cl Cl La O O La Cl Cl La O O La Cl Cl La O O La Cl Cl La O O La Cl Cl La O O La Cl Cl La O O La Cl Cl La O O La Cl Cl La O O La Cl Cl La O O La Cl Cl La O O La Cl Cl La O O La Cl Cl La O O La Cl Cl La O O La Cl Cl La O O La Cl Cl La O O La Cl Cl La O O La Cl Cl La O O La Cl Si W Si Si W Si Si W Si Si W Si Si W Si Si W Si Si W Si Si W Si Si W Si Si W Si Si W Si Si W Si Si W Si Si W Si Si W Si Si W Si Si W Si Si W Si Si W Si Si W Si", "positions_A": "-6.14 -4.10 52.49; -8.19 -2.05 51.09; -8.19 -4.10 49.88; -6.14 -2.05 49.88; -6.14 -4.10 48.67; -8.19 -2.05 47.34; -6.14 -4.10 45.52; -8.19 -2.05 44.19; -8.19 -4.10 42.98; -6.14 -2.05 42.98; -6.14 -4.10 41.76; -8.19 -2.05 40.43; -6.14 -4.10 38.62; -8.19 -2.05 37.29; -8.19 -4.10 36.08; -6.14 -2.05 36.08; -6.14 -4.10 34.86; -8.19 -2.05 33.53; -6.15 -4.10 31.72; -8.20 -2.05 30.39; -8.20 -4.10 29.17; -6.15 -2.05 29.17; -6.15 -4.10 27.96; -8.20 -2.05 26.63; -6.15 -4.10 24.82; -8.20 -2.05 23.48; -8.20 -4.10 22.28; -6.15 -2.05 22.27; -6.16 -4.10 21.06; -8.21 -2.05 19.73; -2.04 -4.10 52.49; -4.09 -2.05 51.09; -4.09 -4.10 49.88; -2.04 -2.05 49.88; -10.24 -4.10 48.67; -4.09 -2.05 47.34; -2.04 -4.10 45.52; -4.09 -2.05 44.19; -4.09 -4.10 42.98; -2.04 -2.05 42.98; -2.04 -4.10 41.76; -4.09 -2.05 40.43; -2.04 -4.10 38.62; -4.09 -2.05 37.29; -4.09 -4.10 36.08; -2.04 -2.05 36.08; -2.04 -4.10 34.86; -4.09 -2.05 33.53; -2.05 -4.10 31.72; -4.10 -2.05 30.39; -4.10 -4.10 29.17; -2.05 -2.05 29.17; -2.05 -4.10 27.96; -4.10 -2.05 26.63; -2.05 -4.10 24.82; -4.10 -2.05 23.48; -4.10 -4.10 22.27; -2.06 -2.05 22.27; -10.25 -4.10 21.06; -4.11 -2.06 19.70; -6.14 -8.20 52.49; -8.19 -6.15 51.09; -8.19 -8.20 49.88; -6.14 -6.15 49.88; -6.14 -8.20 48.67; -8.19 -6.15 47.34; -2.04 0.00 45.52; -8.19 -6.15 44.19; -4.09 0.00 42.98; -6.14 -6.15 42.98; -2.04 0.00 41.76; -8.19 -6.15 40.43; -2.04 0.00 38.62; -8.19 -6.15 37.29; -4.09 0.00 36.08; -6.14 -6.15 36.08; -2.04 0.00 34.86; -8.19 -6.15 33.53; -2.05 0.00 31.72; -8.20 -6.15 30.39; -4.10 0.00 29.17; -6.15 -6.15 29.17; -2.05 0.00 27.96; -8.20 -6.15 26.63; -2.05 0.00 24.82; -8.20 -6.15 23.48; -4.10 -0.01 22.27; -6.15 -6.15 22.27; -2.05 0.00 21.06; -8.21 -6.15 19.73; -10.24 -8.20 52.49; -4.09 -6.15 51.09; -12.29 -8.20 49.88; -10.24 -6.15 49.88; -10.24 -8.20 48.67; -4.09 -6.15 47.34; -6.14 0.00 45.52; -4.09 -6.15 44.19; 0.01 0.00 42.98; -10.24 -6.15 42.98; -6.14 0.00 41.76; -4.09 -6.15 40.43; -6.14 0.00 38.62; -4.09 -6.15 37.29; 0.01 0.00 36.08; -10.24 -6.15 36.08; -6.14 0.00 34.86; -4.09 -6.15 33.53; -6.15 0.00 31.72; -4.10 -6.15 30.39; 0.00 0.00 29.17; -10.25 -6.15 29.17; -6.15 0.00 27.96; -4.10 -6.15 26.63; -6.15 0.00 24.82; -4.10 -6.15 23.48; -12.30 -8.20 22.27; -10.25 -6.15 22.27; -6.15 0.00 21.06; -4.11 -6.15 19.70; -9.27 -4.10 6.00; -6.89 -4.10 6.93; -8.63 -2.46 7.83; -2.18 -4.10 8.81; -8.02 -4.10 9.84; -1.57 -2.46 10.81; -7.43 -2.46 11.79; -9.17 -4.10 12.76; -6.82 -4.10 13.79; -8.56 -2.46 14.79; -6.18 -5.74 15.65; -7.89 -4.10 16.62; -5.18 -2.46 6.00; -2.79 -2.46 6.93; -4.53 -0.82 7.83; -6.28 -2.46 8.81; -3.92 -2.46 9.84; -5.67 -0.82 10.81; -3.33 -0.82 11.79; -5.07 -2.46 12.76; -2.72 -2.46 13.79; -4.46 -0.82 14.78; -2.08 -4.10 15.66; -3.78 -2.46 16.60; -1.08 -0.82 6.00; -6.89 -0.82 6.93; -4.53 -7.38 7.83; -2.18 -0.82 8.81; -8.02 -0.82 9.84; -5.67 -7.38 10.81; -11.53 -7.38 11.79; -0.97 -0.82 12.76; -6.82 -0.82 13.79; -4.46 -7.38 14.78; -6.18 -2.47 15.65; -7.89 -0.81 16.61; -9.27 -7.38 6.00; -6.89 -7.38 6.93; -8.63 -5.74 7.83; -10.38 -7.38 8.81; -8.02 -7.38 9.84; -9.77 -5.74 10.81; -7.43 -5.74 11.79; -9.17 -7.38 12.76; -6.82 -7.38 13.79; -8.56 -5.74 14.79; -2.08 -0.82 15.66; -7.89 -7.39 16.61; -5.18 -5.74 6.00; -10.99 -5.74 6.93; -4.53 -4.10 7.83; -6.28 -5.74 8.81; -3.92 -5.74 9.84; -5.67 -4.10 10.81; -3.33 -4.10 11.79; -5.07 -5.74 12.76; -10.92 -5.74 13.79; -4.46 -4.10 14.77; -10.28 -7.39 15.66; -3.78 -5.74 16.60"}, "run_times": ["structure search with the learned potential PET-MAD and D3 (180 atoms): 274 s on 16 vCPUs (AMD EPYC).", "r²SCAN+rVV10 relaxation of the stack in our DFT code, with no result: 265 s on 16 vCPUs (AMD EPYC).", "r²SCAN+rVV10 relaxation of the stack in our DFT code (180 atoms): 533 s on 32 vCPUs (AMD EPYC).", "r²SCAN+rVV10 gating of the stack with frozen ions in our DFT code (180 atoms): 909 s on 32 vCPUs (AMD EPYC).", "r²SCAN+rVV10 gating of the stack with relaxed ions in our DFT code (180 atoms): 6,426 s on 60 vCPUs (Intel Xeon).", "r²SCAN+rVV10 dielectric response of the bulk crystal in our DFT code (6 atoms): 34 s on 16 vCPUs (AMD EPYC)."]}